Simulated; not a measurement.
{"film": "amorphous Ga–Zn oxide (Ga:Zn = 2:1)", "defect": "one H in an oxygen vacancy", "method": "Plane-wave PAW DFT in VASP 6.6.1, with the potentials In_d, Ga_d_GW, Zn, O and H, at 450 eV, in a periodic amorphous cell of about 72 metal atoms, made self-consistent at the one k-point (¼, ¼, ¼). Each run begins with a rough one in PBEsol, which in a charged cell gives a BRMIX warning, as it starts from neutral atoms. Every run is a single point at a structure that r²SCAN relaxed in our DFT code, in a cell that a learned potential had quenched. A defect's structure is a minimum from a search about one site. It needn't be the lowest there, nor its charge the stable one. The cell has one defect for about 100 O, and a uniform background cancels any charge. Its O are matched to the perfect film's by the least movement, which also names any vacant site, and a distance from the defect is from the nearest of that site and its H. r²SCAN and LAK are meta-GGAs, and HSE06 is a screened hybrid. A quadrupole coupling, as NMR sees it, is C_Q = eQV_zz/h, where V_zz is the largest principal value in size of the electric field gradient at the nucleus, with the atoms at rest and no spin. η is that tensor's asymmetry, from 0 to 1, and near 1 the sign of C_Q means little. Q is 2.85783 for ²H, −25.58 for ¹⁷O, 772 for ¹¹⁵In, 107 for ⁷¹Ga and 122 for ⁶⁷Zn, in mb (Pyykkö, Mol. Phys. 116, 1328, 2018), the last good to 8%. The cores are frozen, so their polarisation is left out. The atoms described are any H, any hydroxyl's O, the nearest metal to any H on metal and, where electrons are trapped, the nearby metal or pair of metals whose spheres gain most s electrons in r²SCAN. Beside an H, those must also match the metals that hold the electrons in our DFT code. If that leaves no O or no metal, the most changed one is added, which is that within 4 Å whose 1s level the defect moves most, up or down. In, Ga and Zn count as bonded to O within 2.65, 2.35 and 2.5 Å, and to H within 2.45, 2.2 and 2.25, and H to O within 1.3.", "film's_making": "The film is modelled by 8 cubic, periodic and stoichiometric cells of 168 atoms, with no surface and no hydrogen of their own. A learned potential cooled each from a melt, at 10 K/ps from 1,900 to 700 K, at no pressure. r²SCAN relaxed the cells to zero pressure, though a cube keeps a shear stress of about 1 GPa, and aged them: it put a vacancy (neutral, and +2) or a proton at each O, or a hydride beside each metal atom, relaxed, undid that and relaxed again, and kept any form that was over 0.04 eV lower with no O–O or metal–metal bond. A wider search can still find lower ones. A sputtered or ALD film isn't made so, and its structure may differ.", "known_errors": "Against PySCF's r²SCAN with all electrons in 11 small molecules, the gradients at In, Ga and Zn were on average 10 to 12% too small with the usual potentials, and 2 to 4% with semicore ones, which free the next s and p shells. With either they were about 4% too small at O, and 3% too large at H. In four cells of amorphous InGaZnO₄, semicore potentials raised In's by 10%, Ga's by 9% and Zn's by 4%. No value here is corrected for that. In five defects' cells with the usual potentials, a cutoff of 600 eV or four k-points moved an element's in r²SCAN by under 1% on average. No larger cell was tried, and no second code has repeated a film.", "lab_check": "Against seven measured couplings of Zn, Ga and O in crystalline oxides and hydroxides, r²SCAN's median miss was 20%, which misses our bar of 15%, LAK's 20% and HSE06's 18%. r²SCAN's were 20 to 26% too small at three Ga, 43% at the one Zn, and up to 17% too large at three O. With semicore potentials, which we tried afterwards, its median miss was 18%. We found none at In or H, or in a film.", "series": "Quadrupole couplings: single H atoms in oxygen vacancies in amorphous Ga–Zn oxide (Ga:Zn = 2:1)", "cell": {"name": "cell 2, site 149", "atoms_with_no_defect": "Ga48 Zn24 O96", "side_Å": 12.77, "film's_density_g/cm³": 5.08}, "charge": "−1", "hydrogen_is": "H on metal", "metals_about_the_vacant_site_in_the_perfect_film": "Ga3", "atoms_within_4_Å_of_the_defect_or_described_below,_by_their_numbers_in_this_cell,_xyz_in_Å": "the vacant site: 0.41 -0.08 -0.24; H 167: 0.00 0.00 0.00; Ga 15: -0.67 -1.41 0.45; Ga 7: -0.72 2.21 0.41; O 95: 2.14 -1.65 -0.71; Ga 45: 2.18 -1.07 1.03; Ga 25: 2.10 -0.38 -2.04; O 102: 0.66 -1.58 1.93; O 108: -2.27 -1.16 -0.66; O 90: 0.28 2.59 -1.07; O 85: -2.39 1.49 0.11; O 115: 0.50 -1.26 -2.88; O 140: 0.13 2.09 2.01; O 142: 2.80 0.63 1.25; O 113: -1.95 -1.13 1.94; Zn 62: -1.55 -0.92 -2.40; O 144: -0.33 -3.03 -0.39; Ga 40: 1.87 2.02 -1.91; Ga 33: -3.04 -0.15 0.68; Zn 49: 1.09 -3.01 -1.64; Zn 64: -0.34 -0.53 3.39", "about_this_form": ["Its H is bonded as at charge +1, and metals nearby trap the two further electrons. Except in Ga-rich films with no In, such forms nearly always lie over their site's form at +1 in HSE06, even with the Fermi level at the conduction edge."], "nuclei": [{"nucleus": "²H of atom 167", "is": "an H on metal", "neighbours_(and_how_many_O_each_metal_has)": "Ga at 1.62 Å (4 O); nearest O at 2.58 and 2.63 Å", "C_Q_MHz": {"r²SCAN": 0.059, "LAK": 0.062, "HSE06": 0.061}, "η": {"r²SCAN": 0.12, "LAK": 0.13, "HSE06": 0.12}}, {"nucleus": "¹⁷O of atom 95", "is": "the most changed O within 4 Å", "neighbours_(and_how_many_O_each_metal_has)": "Ga at 1.84 Å (4 O), Ga at 1.84 Å (3 O), Zn at 1.96 Å (4 O)", "from_the_defect_Å": 2.39, "in_the_perfect_film": "Ga at 1.83 Å (4 O), Ga at 1.91 Å (4 O), Zn at 1.93 Å (4 O)", "moved_from_there_Å": 0.26, "in_the_perfect_film_in_r²SCAN": {"C_Q_MHz": 4.6, "η": 0.14}, "C_Q_MHz": {"r²SCAN": 5.38, "LAK": 5.07, "HSE06": 5.49}, "η": {"r²SCAN": 0.42, "LAK": 0.43, "HSE06": 0.44}}, {"nucleus": "⁷¹Ga of atom 15", "is": "the nearest metal to an H on metal", "neighbours": "O at 1.86, 1.97, 1.99 and 1.99 Å; H at 1.62 Å; nearest metal Ga at 2.69 Å", "from_the_defect_Å": 1.62, "in_the_perfect_film": "O at 1.85, 1.90, 1.94, 1.96 and 1.99 Å; nearest metal Ga at 2.75 Å", "moved_from_there_Å": 0.11, "in_the_perfect_film_in_r²SCAN": {"C_Q_MHz": 18.6, "η": 0.56}, "C_Q_MHz": {"r²SCAN": 12.5, "LAK": -12.6, "HSE06": 12.7}, "η": {"r²SCAN": 0.98, "LAK": 0.99, "HSE06": 0.99}}, {"nucleus": "⁷¹Ga of atom 25", "is": "a metal with a share of the trapped electrons", "neighbours": "O at 1.84, 1.89 and 2.01 Å; nearest metal Ga at 2.42 Å", "from_the_defect_Å": 2.49, "in_the_perfect_film": "O at 1.82, 1.83, 1.83 and 1.93 Å; nearest metal Ga at 2.88 Å", "moved_from_there_Å": 0.69, "s_electrons_gained_in_r²SCAN": 0.11, "in_the_perfect_film_in_r²SCAN": {"C_Q_MHz": 25.3, "η": 0.45}, "C_Q_MHz": {"r²SCAN": -31.3, "LAK": -32.6, "HSE06": -32.5}, "η": {"r²SCAN": 0.65, "LAK": 0.62, "HSE06": 0.64}}, {"nucleus": "⁷¹Ga of atom 40", "is": "a metal with a share of the trapped electrons", "neighbours": "O at 1.88, 1.89 and 1.90 Å; nearest metal Ga at 2.42 Å", "from_the_defect_Å": 3.06, "in_the_perfect_film": "O at 1.83, 1.83, 1.84 and 1.87 Å; nearest metal Zn at 2.95 Å", "moved_from_there_Å": 0.49, "s_electrons_gained_in_r²SCAN": 0.07, "in_the_perfect_film_in_r²SCAN": {"C_Q_MHz": 16.1, "η": 0.72}, "C_Q_MHz": {"r²SCAN": -11.5, "LAK": -13.1, "HSE06": -12.2}, "η": {"r²SCAN": 0.52, "LAK": 0.45, "HSE06": 0.52}}], "other_atoms_within_4_Å": {"columns": "the atom (and its neighbours), its distance from the defect in Å, C_Q in MHz in the perfect film in r²SCAN, the same here in r²SCAN, LAK and HSE06, and η here in r²SCAN", "rows": ["Ga 7 (4 O) 2.36 15.6 27.3 27.7 28.1 0.20", "Ga 45 (4 O) 2.39 -14.4 11.3 11.5 11.9 0.97", "O 102 (Ga2Zn2) 2.58 2.83 2.57 2.42 2.73 0.74", "O 108 (Ga2Zn) 2.63 4.95 4.88 4.60 4.97 0.87", "O 90 (Ga2Zn) 2.81 5.31 5.44 4.98 5.67 0.67", "O 85 (Ga2Zn) 2.82 5.28 4.33 4.12 4.47 0.94", "O 115 (Ga2Zn2, was Ga2Zn) 2.89 5.35 2.57 2.37 2.73 0.61", "O 140 (Ga2Zn) 2.90 -5.07 -5.09 -4.76 -5.33 0.35", "O 142 (Ga2) 2.91 5.55 -5.18 -4.93 -5.37 0.84", "O 113 (Ga2Zn2) 2.98 -2.93 -3.37 -3.14 -3.47 0.47", "Zn 62 (4 O) 3.00 -17.3 -16.4 -16.6 -17.1 0.59", "O 144 (Ga2Zn) 3.04 4.90 6.11 5.76 6.31 0.01", "Ga 33 (4 O, was 5 O) 3.11 11.0 15.1 15.1 15.6 0.52", "Zn 49 (4 O) 3.32 25.5 26.9 27.5 27.5 0.25", "Zn 64 (5 O) 3.44 26.1 27.6 28.2 27.7 0.10"]}, "run_times": ["r²SCAN ground state, with core levels and field gradients, in VASP, 2 runs (168 atoms): 451 to 809 s each on 16 vCPUs (AMD EPYC, Intel Xeon).", "LAK ground state, with core levels and field gradients, in VASP (168 atoms): 804 s on 16 vCPUs (AMD EPYC).", "HSE06 ground state, with core levels and field gradients, in VASP (168 atoms): 3,361 s on 16 vCPUs (AMD EPYC)."]}